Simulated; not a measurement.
{"formula": "NbMnCoPt", "space_group": "Pmmm", "property": "magnetocrystalline anisotropy and orbital moments", "method": {"name": "r²SCAN with spin–orbit coupling, in the projected form, by second variation, summed by tetrahedra", "program": "dft", "known_error": "On 20 ferromagnetic metals in our tests, given their measured structures and orders, it had the measured easy direction for 16 and the anisotropy constant within a factor of two for 10, but another order can reverse its sign. r²SCAN has no unique form for spins that can tilt. On 60 random magnets with small cells, in the DFT code but with smearing, older PAW data and coarser k-meshes, the spin–orbit part in its multicollinear form, which we trust less, differed from the projected form's by a median of 21%, and had the other sign for 6. In the projected form, second variation came within 10% of self-consistent runs for 56 of the 58 of those that had both."}, "notes": ["The anisotropy field is 2K/M, the magnetic hardness is √(K/μ₀M²), and the bound on the energy product is for a coercivity as large as that field.", "With so heavy an element, second variation can be a third off a self-consistent result.", "The anisotropy is for 0 K, and includes the dipolar energy. We haven't tested the orbital moments against measurements.", "The remaining notes are on the crystal's structure and ground state.", "r²SCAN puts the magnetic metals Cr, Fe and Co too low in energy beside many of their compounds, so one that has been made can seem unstable, most of all where that element is among its competing phases.", "r²SCAN can give a metal moments that are too large, or that the real one lacks, and can choose the wrong order."], "structure": {"cell": {"a": 3.73, "b": 3.791, "c": 3.963}, "sites": [["Nb", "1a", 0, 0, 0], ["Mn", "1d", 0.5, 0, 0.5], ["Co", "1f", 0.5, 0.5, 0], ["Pt", "1g", 0, 0.5, 0.5]], "relaxed_in": "r²SCAN", "starting_structure": "a calculated one from the Alexandria database"}, "values": {"anisotropy_constant_MJ_per_m3": 1.53, "anisotropy_energy_meV_per_magnetic_atom": 0.27, "easy_axis": "c", "hard_axis": "a", "direction_is_clear_of_the_k_point_error": true, "anisotropy_field_T": 6.5, "magnetic_hardness_parameter": 2.33, "bound_on_the_energy_product_kJ_per_m3": 70, "spin_magnetisation_T": 0.59, "orbital_moments_μB": {"spins along c": {"Nb": -0.022, "Mn": 0.004, "Co": 0.043, "Pt": 0.001}, "spins along b": {"Nb": -0.02, "Mn": 0.021, "Co": 0.032, "Pt": 0.004}}}, "ground_state": {"method": "r²SCAN", "program": "dft", "energy_above_hull_meV_per_atom": 155, "magnetic_order": "ferrimagnetic"}, "notes_on_the_results": {"notes": ["Spin–orbit coupling is added to the collinear state by second variation. In r²SCAN the spin moments within atomic spheres are Nb −0.76, Mn 3.14, Co 0.96 μB. The magnetic atoms are taken to be those of Mn and Co.", "The easiest direction is c. Spins along b cost 0.267 meV per magnetic atom more, and along a, the hardest, 0.686. The barrier between the first two is K = 1.53 MJ/m³, to within about 0.20 from the k-points and how they are summed.", "In meV per magnetic atom, the energy along b less that along c is made of +0.275 from spin–orbit coupling in second variation with smearing, +0.008 from removing the smearing and −0.016 from the dipolar fields between the atoms (without a sample's shape). Half the change in each element's spin–orbit energy is Nb +0.084, Mn +0.173, Co +0.000, Pt +0.121. That splits what two elements cause together equally between them, and would add up to the first part if second order were exact. Here the shares add up to +0.378, which is far from it, so they are at best a rough guide to which element causes the anisotropy.", "Orbital moments are means over a site's atoms, projected on orthogonalised (Löwdin) atomic orbitals, in second variation, and positive where parallel to the atom's spin.", "The dipolar part is summed over the spin density of the run without spin–orbit coupling. It leaves out each atom's field on itself, taking an atom to be all the points that lie nearest to it. With touching spheres as the atoms, it would be −0.017 meV per magnetic atom, in place of −0.016.", "In its projected form, r²SCAN sees the spin density only along the direction that is being tested, so a tilt of the spins away from that direction has no exchange field.", "The finest k-mesh has 18,522 points. The directions' energies are summed on it by tetrahedra, which have no smearing but converge more slowly with the k-mesh. The density, the spin and orbital moments and the elements' shares have a Gaussian smearing of 0.1 eV. The PAW data and the cutoff, of 627 eV, are the defaults of the DFT code."]}, "run_times": {"this_property": ["r²SCAN single point (4 atoms, 686 k-points, spin-polarised): 16 s on 4 vCPUs (Intel Xeon).", "NumPy and SciPy, dipolar sum over the spin density: 1 s on 4 vCPUs (Intel Xeon).", "r²SCAN single point with force-theorem magnetic anisotropy, continued from the converged state, 2 runs (4 atoms, 686 k-points, spin-polarised): 1.9 min (5,488-point k-mesh for the non-self-consistent bands) and 4.0 min (18,522-point k-mesh for the non-self-consistent bands) on 4 vCPUs (Intel Xeon).", "Together these used 25 vCPU-minutes."]}}